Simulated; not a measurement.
{"formula": "NaBi2RhO6", "space_group": "R3", "property": "effective masses", "method": {"name": "r²SCAN without spin–orbit coupling or phonons, as the bare bands' conductivity masses, averaged over each edge's carriers at 300 K", "program": "The DFT code and BoltzTraP2 26.3.1", "known_error": "We have no test on the edges of a gap that may lie between d levels, whose masses depend strongly on the functional."}, "notes": ["A carrier's mass is the harmonic mean over directions.", "The distance to the next band is the least at one k-point, among the states within 0.1 eV of the edge.", "Spin–orbit coupling on its heavy atoms can change the masses markedly.", "Coordinates of k are in the reciprocal axes of the conventional cell."], "caution": "Some of these results are doubtful; see the notes after them.", "structure": {"cell": {"a": 5.567, "c": 15.211}, "sites": [["Na", "3a", 0, 0, 0], ["Bi", "3a", 0, 0, 0.2101], ["Bi", "3a", 0, 0, 0.7275], ["Rh", "3a", 0, 0, 0.5228], ["O", "9b", 0.0467, 0.3362, 0.1198], ["O", "9b", 0.0515, 0.6717, 0.2696]], "relaxed_in": "r²SCAN", "starting_structure": "a calculated one from the Alexandria database"}, "values": {"electron_mass_mₑ": 1.3, "electron_masses_by_direction_mₑ": {"in the ab plane": 1.2, "along c": 1.5}, "electron_density_of_states_mass_mₑ": 3.8, "effective_density_of_conduction_states_at_300_K_per_cm3": 1.9e+20, "conduction_bottom_at": "zone-boundary point k = (0.5, 0, 0.5)", "distance_to_the_next_conduction_band_eV": 1.85, "hole_mass_mₑ": 1.6, "hole_masses_by_direction_mₑ": {"in the ab plane": 1.2, "along c": 3.5}, "hole_density_of_states_mass_mₑ": 7.9, "effective_density_of_valence_states_at_300_K_per_cm3": 5.5e+20, "valence_top_at": "near k = (0.53, −0.21, 0.83)", "distance_to_the_next_valence_band_eV": 0.35}, "ground_state": {"method": "r²SCAN", "program": "dft", "energy_above_hull_meV_per_atom": 29, "magnetic_order": "none"}, "notes_on_the_results": {"notes": ["The gap of these bands, 0.49 eV, is well under HSE06's with spin–orbit coupling, 1.03, but HSE06 can overstate the gaps of such compounds, so either may be the nearer.", "The remaining notes are on the crystal's structure and ground state.", "In r²SCAN, a gap as narrow as this crystal's is often half the real one, or less."]}, "run_times": {"this_property": ["r²SCAN single point with band energies, 2 runs (10 atoms, 196 k-points): 10 s (bands at 1 k-point) and 12 s (bands at 74 k-points) on 4 vCPUs.", "r²SCAN single point with band energies, 4 runs (10 atoms, 196 k-points): from 20 s (bands at 253 k-points) to 25 s (bands at 275 k-points) on 16 vCPUs (Intel Xeon), summing to 89 s.", "BoltzTraP2, band interpolation and Boltzmann transport (10 atoms, 3 bands, 562 irreducible k-points): 8 s on 4 vCPUs (Intel Xeon).", "Together these used 26 vCPU-minutes."]}}